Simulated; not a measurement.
{"formula": "Si", "space_group": "Pm-3n", "property": "surface energy and band edges", "of": {"face": "(1 0 0)", "termination": "half a plane of Si, with 2 Si at 1.19 Å beneath it as cut"}, "method": {"name": "r²SCAN on a slab, with HSE06 for the band edges that are marked so", "program": "dft", "known_error": "In our tests on ten faces, ionisation energies were on average 0.4 eV off in HSE06 and 0.8 in r²SCAN, and up to 1.1 and 1.7 too low (MgO), and seven faces' affinities 0.3 and 0.4 eV off on average, and up to 0.9 and 1.2; the surface energy is untested."}, "notes": ["The band edges are the crystal's own, and leave out the face's states in the gap.", "The cut leaves half of one plane on each side, and a face that ends in a whole plane can have very different values.", "The cut breaks 9.6 Si–Si (2.36 to 2.39 Å) bonds per nm², for the two new faces together.", "The slab is bare and stoichiometric. A learned potential (PET-OMat) chose its cut and starting positions, from which r²SCAN relaxed it, with its middle held. A reconstruction may have been missed.", "The remaining notes are on the crystal's structure and ground state.", "The gap in r²SCAN is typically 20 to 30% too narrow, by our tests."], "caution": "Some of these results are doubtful; see the notes after them.", "structure": {"cell": {"a": 10.188}, "sites": [["Si", "6c", 0.25, 0, 0.5], ["Si", "16i", 0.1837, 0.1837, 0.1837], ["Si", "24k", 0, 0.3079, 0.1172]], "relaxed_in": "r²SCAN", "starting_structure": "a calculated one from the Alexandria database", "slab": {"atoms": 92, "thickness_A": 20.4, "surface_cell": {"a": 10.19, "b": 10.19, "gamma": 90.0}}}, "values": {"surface_energy_J_per_m2": 1.29, "ionisation_energy_eV": 5.59, "electron_affinity_eV": 4.17, "ionisation_energy_hse06_eV": 5.82, "electron_affinity_hse06_eV": 3.93, "gap_at_face_eV": 0.37, "filled_surface_states_above_valence_top_eV": 0.68, "empty_surface_states_below_conduction_bottom_eV": 0.37, "tensile_surface_stress_averaged_over_directions_N_per_m": 0.9, "outer_atoms_move_out_from_slab_middle_A": {"Si": {"least": -1.34, "greatest": -0.97}}}, "measured": ["Measured on Si (Fd-3m): electron affinity 3.83 eV ((100) face, angle-resolved UPS).", "Measured on Si (diamond, Fd-3m): ionisation energy 5.3 eV (single crystal, (100) face, clean 2x1 reconstructed surface).", "Measured on Si (diamond, Fd-3m): surface energy 1.36 J/m² (single crystal, (100) face)."], "ground_state": {"method": "r²SCAN", "program": "dft", "energy_above_hull_meV_per_atom": 93, "magnetic_order": "none"}, "notes_on_the_results": {"notes": ["Relaxing forms new Si–Si bonds of 2.43 Å in place of severed ones.", "It moves Si atoms by up to 1.8 Å, so the values are of a face that has rearranged, and may no longer end as it was cut.", "Another cut of this face gives 1.26 J/m², as the mean of its two sides.", "The remaining notes are on the crystal's structure and ground state.", "Another structure of this formula, a measured one (COD 4104917) in space group Fd-3m, lies 93 meV per atom below the crystal."]}, "run_times": {"this_property": ["The learned potential PET-OMat, first guess at the structure, which DFT may not use (46 atoms): 8 s on 4 vCPUs (Intel Xeon).", "The learned potential PET-OMat, screening and relaxations of candidate slabs, 4 runs: from 1.8 min (at most 128 atoms, 3 faces) to 7.4 min (at most 200 atoms, 4 faces) on 16 vCPUs, summing to 13 min.", "r²SCAN relaxation in a fixed cell, 16 runs (cell with vacuum): from 21 s (46 atoms, 4 k-points, 10 steps) to 6.2 min (230 atoms, 9 k-points, 7 steps) on 16 vCPUs, summing to 33 min.", "r²SCAN single point, 26 runs: from 9 s (46 atoms, 36 k-points) to 6.5 min (230 atoms, 16 k-points, cell with vacuum) on 16 vCPUs, summing to 37 min.", "r²SCAN single point, 3 runs (46 atoms): from 15 s (12 k-points) to 34 s (4 k-points, cell with vacuum) on 4 vCPUs, summing to 68 s.", "r²SCAN single point with band energies, 6 runs: from 5 s (46 atoms, 3×3×3 k-mesh, bands at 1 k-point) to 11 min (230 atoms, 4 k-points, bands at 14 k-points, cell with vacuum) on 16 vCPUs, summing to 27 min.", "r²SCAN single point with band energies (46 atoms, 2×2×2 k-mesh, bands at 1 k-point): 12 s on 4 vCPUs (AMD EPYC).", "HSE06 single point with band energies (46 atoms, 3×3×3 k-mesh, bands at 3 k-points): 49 s on 32 vCPUs (Intel Xeon).", "HSE06 single point, 6 runs (cell with vacuum): from 59 s (46 atoms, 4 k-points) to 9.5 min (138 atoms, 4 k-points) on 16 vCPUs, summing to 21 min.", "Together these used 35 vCPU-hours.", "These runs were for 6 cuts of its faces together."]}}